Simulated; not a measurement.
{"formula": "Ir3InAl2", "space_group": "P4/mmm", "property": "Bader charges", "method": {"name": "r²SCAN, with Bader's analysis of the density", "program": "our DFT code", "known_error": "In our tests on over 100 crystals, our DFT code's and VASP's mean charges of an element differed by 0.01 e in the median, and by about 0.3 e at most, in perchlorates, where our DFT code's match a calculation with all the electrons."}, "notes": ["Sites are numbered by element in the order of the structure's list, and are given only where an element's atoms differ by 0.05 e or more.", "A Bader charge is not an oxidation state: in a salt it's usually smaller, and in an alloy it also counts how the atoms share the space.", "Our own script averages the atoms' charges, and gives any maximum of the density on a bond between two like atoms of a non-metal or metalloid to those atoms.", "Electrons between the atoms, as in an electride, count as an atom's unless the density has a maximum there.", "The values leave out spin–orbit coupling."], "structure": {"cell": {"a": 2.979, "c": 9.847}, "sites": [["Ir", "1a", 0, 0, 0], ["Ir", "2g", 0, 0, 0.3039], ["In", "1d", 0.5, 0.5, 0.5], ["Al", "2h", 0.5, 0.5, 0.1566]], "relaxed_in": "r²SCAN", "starting_structure": "a calculated one from the Alexandria database"}, "values": {"mean_charges_e": {"Ir": -1.79, "In": 0.82, "Al": 2.28}, "charges_of_unlike_sites_e": {"Ir1": -2.13, "Ir2": -1.63}, "mean_basin_volumes_Å3": {"Ir": 21.6, "In": 14.2, "Al": 4.1}}, "ground_state": {"method": "r²SCAN", "program": "our DFT code", "energy_above_hull_meV_per_atom": 17, "magnetic_order": "none"}, "run_times": {"this_property": ["Our DFT code, r²SCAN single point with Bader charges (6 atoms, 972 k-points): 13 s on 4 vCPUs (AMD EPYC)."]}}